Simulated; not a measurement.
{"formula": "Sr3Mg7Ge4", "space_group": "C2/m", "property": "Bader charges", "method": {"name": "r²SCAN, with Bader's analysis of the density", "program": "our DFT code", "known_error": "In our tests on over 100 crystals, our DFT code's and VASP's mean charges of an element differed by 0.01 e in the median, and by about 0.3 e at most, in perchlorates, where our DFT code's match a calculation with all the electrons."}, "notes": ["Sites are numbered by element in the order of the structure's list, and are given only where an element's atoms differ by 0.05 e or more.", "A Bader charge is not an oxidation state: in a salt it's usually smaller, and in an alloy it also counts how the atoms share the space.", "Our own script averages the atoms' charges, and gives any maximum of the density on a bond between two like atoms of a non-metal or metalloid to those atoms.", "Electrons between the atoms, as in an electride, count as an atom's unless the density has a maximum there."], "values": {"mean_charges_e": {"Sr": 1.3, "Mg": 1.08, "Ge": -2.86}, "charges_of_unlike_sites_e": {"Sr1": 1.38, "Sr2": 1.26, "Mg1": 0.27, "Mg2": 1.05, "Mg3": 1.44, "Mg4": 1.14}, "mean_basin_volumes_Å3": {"Sr": 20.6, "Mg": 12.5, "Ge": 47.3}}, "structure": {"cell": {"a": 17.298, "b": 4.489, "c": 10.599, "beta": 124.72}, "sites": [["Sr", "2a", 0, 0, 0], ["Sr", "4i", 0.3046, 0, 0.2965], ["Mg", "2c", 0, 0, 0.5], ["Mg", "4i", 0.1655, 0, 0.4271], ["Mg", "4i", 0.3186, 0, 0.9793], ["Mg", "4i", 0.4914, 0, 0.7051], ["Ge", "4i", 0.1208, 0, 0.8385], ["Ge", "4i", 0.3427, 0, 0.732]], "relaxed_in": "r²SCAN", "starting_structure": "a calculated one from the Alexandria database"}, "ground_state": {"method": "r²SCAN", "program": "our DFT code", "energy_above_hull_meV_per_atom": 43, "magnetic_order": "none"}, "run_times": {"this_property": ["Our DFT code, r²SCAN single point with Bader charges (14 atoms, 288 k-points): 22 s on 16 vCPUs (AMD EPYC)."]}}